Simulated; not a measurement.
{"formula": "La2Pr2O4Se3", "space_group": "Amm2", "property": "relaxed structure and formation energy", "method": {"name": "r²SCAN", "program": "our DFT code", "known_error": "On compounds of trivalent lanthanides with 4f in the core in our tests, it missed measured volumes by 1.5% and five formation enthalpies by 0.1 eV per atom on average. Its competing phases and elements may have used any of our builds. Put on one zero, their energies agreed within 0.13 meV per atom in nine of ten, but about one magnetic run in fifty ended in another state."}, "notes": ["A learned potential took the relaxation's first steps, and DFT finished it. No distortion of lower symmetry was looked for, except any that an order of spins or orbitals brings, so the crystal may be unstable against one.", "The hull is built from a list of measured and predicted phases of these elements, in the same method. Most of those were relaxed by a learned potential and then loosely by DFT, which in a few left the potential's cell as it was.", "A label such as La1 counts that element's sites, in the structure's order.", "Our list of phases has no other structure of this formula, so none was compared.", "Pr is calculated as trivalent, with its 4f electrons held in the core, so their moment and levels are left out. Its PAW file is pslibrary's, regenerated with an added f projector that was set by agreement with VASP.", "Holding 4f in the core leaves false steps in formation energy from one lanthanide to the next. In our tests against measurement, and relative to La₂O₃, the sesquioxides in plain r²SCAN are bound too weakly by 0.4 eV for each Pr, 0.25 for Nd and 0.1 for Sm, and too strongly by up to 0.1 for Tb to Er and 0.2 for Tm. Gd's and Lu's, with 4f in the valence, are 0.15 and 0.2 too weak on that scale. The steps are smaller in alloys. The energy above the hull mostly cancels these steps. A frozen 4f shell overstates the lanthanides' contraction. In our r²SCAN tests against measured cells, insulators' volumes were typically 2% too large with Pr or Nd and 1 to 2% too small with Dy to Tm, against 0.5% too large with Y, La or Lu. Pr's filled 4f level can really lie above the anions' bands, and narrow the gap greatly. Pr₂O₃'s measured optical gap is 3.9 eV (quoted by Boust et al., arXiv:2110.00400), while in our test HSE06 gave 5.3 with Pr's 4f shell frozen.", "The gap in r²SCAN is typically 20 to 30% too narrow, by our tests."], "structure": {"cell": {"a": 8.551, "b": 4.08, "c": 13.171}, "sites": [["La", "2a", 0, 0, 0], ["La", "2b", 0.5, 0, 0.0185], ["Pr", "4c", 0.236, 0, 0.6846], ["O", "2a", 0, 0, 0.5865], ["O", "2b", 0.5, 0, 0.6162], ["O", "4c", 0.244, 0, 0.0888], ["Se", "2a", 0, 0, 0.3081], ["Se", "4c", 0.3547, 0, 0.3542]], "relaxed_in": "r²SCAN", "before_relaxation": {"source": "a calculated one from the Open Quantum Materials Database", "space_group": "Amm2", "cell": {"a": 8.489, "b": 4.068, "c": 13.1}, "sites": [["La", "2a", 0, 0, 0], ["La", "2b", 0.5, 0, 0.0169], ["Pr", "4c", 0.237, 0, 0.6852], ["O", "2a", 0, 0, 0.5874], ["O", "2b", 0.5, 0, 0.6158], ["O", "4c", 0.2442, 0, 0.0891], ["Se", "2a", 0, 0, 0.3104], ["Se", "4c", 0.3506, 0, 0.3548]]}}, "values": {"formation_energy_eV_per_atom": -3.06, "energy_above_hull_meV_per_atom": 0, "band_gap_eV": 1.8, "gap_is_direct": true, "least_direct_gap_eV": 1.8, "density_g_per_cm3": 6.22, "volume_Å3_per_atom": 20.89, "magnetic_order_without_4f_moments": "none", "dimensions_of_bonding": 3, "is_polar": true, "nearest_neighbours_Å": {"La–O": 2.34, "Pr–O": 2.4, "Se–Se": 2.48}, "neighbours": {"La1": "4 O (2 at 2.34 and 2 at 2.39 Å) and 2 Se at 3.25 Å [5 more Se at 4.06 to 4.13 Å]", "La2": "4 O (2 at 2.38 and 2 at 2.41 Å) and 4 Se at 3.22 Å", "Pr": "4 O (3 at 2.40 and 1 at 2.43 Å) and 4 Se (2 at 3.19 and 2 at 3.30 Å)", "O1, O2 and O3": "2 La at 2.34 to 2.41 Å and 2 Pr at 2.40 to 2.43 Å", "Se1": "2 Se at 3.09 Å, 2 La at 3.25 Å and 4 Pr at 3.30 Å", "Se2": "2 Se at 2.48 and 3.09 Å, 2 Pr at 3.19 Å and 2 La at 3.22 Å"}, "shortest_distances_of_other_pairs_Å": {"La–Pr": 3.75}, "lowest_mixture_of_other_formulas": [{"formula": "La4O4Se3", "space_group": "Amm2", "share_of_atoms": 0.5, "formation_energy_eV_per_atom": -3.128, "structure_is_from": "the Materials Project"}, {"formula": "Pr4O4Se3", "space_group": "Amm2", "share_of_atoms": 0.5, "formation_energy_eV_per_atom": -2.986, "structure_is_from": "the Materials Project"}], "energy_above_that_mixture_meV_per_atom": -2}, "notes_on_the_results": {"notes": ["Through its 4 O and 2 Se, La1 shares edges with 2 La and 6 Pr, and corners with 2 La (La–O–La 128°) and 4 Pr. Through its 4 O and 4 Se, La2 shares faces with 2 La, edges with 6 Pr, and corners with 2 La and 4 Pr. Through its 4 O and 4 Se, Pr shares faces with 3 Pr, edges with 6 La, and corners with 4 La and 3 Pr.", "The formation energy is relative to double hcp La, double hcp Pr, O₂ molecules and trigonal Se.", "No moments survive from a start with parallel spins.", "The band gap is direct, at the zone-boundary point k = (0.5, 0, 0). Here k is in the reciprocal axes of the conventional cell."]}, "run_times": {"relaxation_and_ground_state": ["The learned potential PET-OMat, first guess at the structure, which DFT may not use (11 atoms): 11 s on 4 vCPUs (AMD EPYC).", "Our DFT code, r²SCAN single point, 2 runs (11 atoms): 35 s (162 k-points) and 40 s (48 k-points, spin-polarised) on 4 vCPUs (Intel Xeon).", "Our DFT code, r²SCAN relaxation (11 atoms, 48 k-points, 6 steps): 29 s on 4 vCPUs (Intel Xeon).", "Our DFT code, r²SCAN single point with band energies, 2 runs (11 atoms, 48 k-points): 29 s (bands at 13 k-points) and 35 s (bands at 72 k-points) on 4 vCPUs (Intel Xeon).", "Together these used 12 vCPU-minutes."]}}